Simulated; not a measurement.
{"formula": "Ba2NiAu6Ge", "space_group": "R-3m", "property": "band gap", "method": {"name": "HSE06, without phonons or spin–orbit coupling", "program": "dft", "known_error": "In our tests HSE06 closed several narrow gaps, of up to 0.3 eV, and an optical one of 0.75 eV. A zero can also be false where the real crystal has a lower symmetry."}, "values": {"band_gap_eV": 0.0, "band_gap_with_spin_orbit_eV": null}, "structure": {"cell": {"a": 6.809, "c": 17.799}, "sites": [["Ba", "6c", 0, 0, 0.2809], ["Ni", "3a", 0, 0, 0], ["Au", "18h", 0.1414, 0.8586, 0.1043], ["Ge", "3b", 0, 0, 0.5]], "relaxed_in": "r²SCAN", "starting_structure": "a calculated one from the Alexandria database"}, "ground_state": {"method": "r²SCAN", "program": "dft", "energy_above_hull_meV_per_atom": 91, "band_gap_eV": 0.0, "band_gap_with_spin_orbit_eV": 0.0, "magnetic_order": "none"}, "notes_on_the_results": {"notes": ["HSE06 with spin–orbit coupling wasn't run, since so plain a metal would have no gap with it either."]}, "run_times": {"this_property": ["HSE06 single point with band energies (10 atoms, 4×4×4 k-mesh, bands at 6 k-points): 34 s on 16 vCPUs (AMD EPYC)."]}}